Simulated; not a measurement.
{"formula": "MgSnTe2", "space_group": "R-3m", "property": "Seebeck coefficient against doping and temperature", "of": {"carriers": "electrons"}, "method": {"name": "Boltzmann equation at a constant relaxation time, on HSE06's bands with spin–orbit coupling, as our own script fitted them to its levels and r²SCAN's", "program": "The DFT code and BoltzTraP2 26.3.1", "known_error": "In our tests on five undoped semimetals at 300 K, it had the wrong sign in two, and missed the measured coefficients by 8 to 79 μV/K, while it gave another, Fe₂VAl, a false gap of about 1 eV. In later tests with the DFT code on ScAs and WSi₂, whose bands overlap by over 1 eV, it had the right signs, and missed their small coefficients by up to 7 μV/K. Our only test on a doped crystal whose bands overlap by over 0.1 eV in r²SCAN was Cu₃SbSe₄, which is really a semiconductor, and there it missed measured coefficients by up to 370 μV/K."}, "notes": ["BoltzTraP2 interpolated the bands from 437 k-points that symmetry leaves distinct, and misses further points near the edges by about 1 meV.", "Each mass is that of one parabolic band with as many electrons and the same conductivity or Seebeck coefficient. Those are of the electrons alone, and count the undoped crystal's own among them.", "The values without an axis are for grains of all orientations side by side.", "While one sign of carrier conducts, the coefficient depends on how the relaxation time changes with energy, and not on its length. The second set of values has scattering in proportion to the density of states, which in doped crystals missed measurements by more, nearly always falling short, and sometimes had the wrong sign. Among undoped semimetals it had the measured sign in CoSi, NbP, NbAs, TaAs and ScAs, but on r²SCAN's bands not in Fe₂VAl.", "Doping only moves the Fermi level in the static crystal's bands, which is crude at 10²¹ per cm³. Phonon drag and polarons are left out, and whether the crystal can be so doped or so heated isn't calculated."], "caution": "Some of these results are doubtful; see the notes after them.", "values": {"net_doping_per_cm3": [1e+18, 1e+19, 1e+20, 1e+21], "seebeck_coefficient_microvolt_per_K": {"300 K": [-80, -122, -102, -32], "600 K": [-104, -133, -166, -62], "900 K": [-113, -131, -189, -88]}, "seebeck_coefficient_with_scattering_by_density_of_states_microvolt_per_K": {"300 K": [-1, -36, -30, -17], "600 K": [18, 4, -57, -34], "900 K": [22, 15, -46, -48]}, "seebeck_coefficient_by_axis_microvolt_per_K": {"a": {"300 K": [-84, -124, -98, -31], "600 K": [-96, -127, -161, -61], "900 K": [-97, -116, -183, -88]}, "c": {"300 K": [-74, -119, -107, -32], "600 K": [-116, -144, -172, -62], "900 K": [-139, -155, -198, -88]}}, "conductivity_over_relaxation_time_1e18_per_ohm_m_s": {"300 K": [1.9, 2.5, 14, 120], "600 K": [4.3, 4.8, 14, 120], "900 K": [7.7, 8.1, 15, 110]}, "conductivity_over_relaxation_time_by_axis_1e18_per_ohm_m_s": {"a": {"300 K": [1.8, 2.3, 12, 100], "600 K": [4.0, 4.4, 12, 100], "900 K": [7.2, 7.5, 14, 100]}, "c": {"300 K": [2.2, 2.8, 16, 150], "600 K": [5.0, 5.5, 16, 150], "900 K": [8.7, 9.3, 18, 140]}}, "undoped_seebeck_coefficient_microvolt_per_K": {"300 K": -73, "600 K": -100, "900 K": -111}, "undoped_seebeck_coefficient_with_scattering_by_density_of_states_microvolt_per_K": {"300 K": 3, "600 K": 20, "900 K": 23}, "undoped_seebeck_coefficient_by_axis_microvolt_per_K": {"a": {"300 K": -77, "600 K": -92, "900 K": -95}, "c": {"300 K": -67, "600 K": -112, "900 K": -137}}, "undoped_conductivity_over_relaxation_time_1e18_per_ohm_m_s": {"300 K": 1.9, "600 K": 4.3, "900 K": 7.7}, "undoped_conductivity_over_relaxation_time_by_axis_1e18_per_ohm_m_s": {"a": {"300 K": 1.7, "600 K": 4.0, "900 K": 7.1}, "c": {"300 K": 2.2, "600 K": 4.9, "900 K": 8.7}}, "undoped_carriers_of_each_sign_per_cm3": {"300 K": 7.8e+18, "600 K": 1.9e+19, "900 K": 3.6e+19}, "fermi_level_above_the_conduction_band_bottom_eV": {"300 K": [0.01, 0.03, 0.13, 0.41], "600 K": [-0.01, 0.0, 0.11, 0.41], "900 K": [-0.04, -0.02, 0.07, 0.39]}, "conductivity_mass_in_electron_masses": {"300 K": [0.2, 0.2, 0.21, 0.24], "600 K": [0.21, 0.21, 0.22, 0.24], "900 K": [0.22, 0.22, 0.22, 0.25]}, "seebeck_mass_in_electron_masses": {"300 K": [0.52, 0.53, 0.79, 1.1], "600 K": [0.73, 0.74, 0.85, 1.0], "900 K": [0.87, 0.87, 0.91, 1.0]}, "highest_power_factor_over_relaxation_time_1e10_W_per_m_K2_s": {"300 K": 16, "600 K": 50, "900 K": 93}, "doping_at_that_power_factor_per_cm3": {"300 K": 2e+20, "600 K": 4e+20, "900 K": 6e+20}, "seebeck_coefficient_at_that_power_factor_microvolt_per_K": {"300 K": -75, "600 K": -105, "900 K": -118}, "with_a_coefficient_of_at_least_100_microvolt_per_K": {"highest_power_factor_over_relaxation_time_1e10_W_per_m_K2_s": {"300 K": 14}, "doping_at_that_power_factor_per_cm3": {"300 K": 1e+20}, "seebeck_coefficient_at_that_power_factor_microvolt_per_K": {"300 K": -100}}, "overlap_of_these_bands_eV": 0.04}, "structure": {"cell": {"a": 4.354, "c": 21.33}, "sites": [["Mg", "3a", 0, 0, 0], ["Sn", "3b", 0, 0, 0.5], ["Te", "6c", 0, 0, 0.2569]], "relaxed_in": "r²SCAN+rVV10", "starting_structure": "a calculated one from the Alexandria database"}, "ground_state": {"method": "r²SCAN+rVV10", "program": "dft", "energy_above_hull_meV_per_atom": 54, "magnetic_order": "none"}, "notes_on_the_results": {"notes": ["The bands are r²SCAN's, corrected by a fit to HSE06's own levels at 55 k-points. Near the edges the fit misses a point that is left out of it by about 1 meV, on average.", "The bands have an overlap of 0.04 eV, against an overlap of 0.15 eV in r²SCAN with spin–orbit coupling. A narrow gap or an overlap can change much with the method, and these results with it.", "Within 0.3 eV of their bottom, the conduction bands have minima at the zone-boundary point k = (0.5, 0, 0.5) (3 valleys) and at a point near k = (0.25, 0.25, 1.5) (6 valleys, 0.11 eV higher). Here k is in the reciprocal axes of the conventional cell. Valleys with a barrier of under 15 meV between them count as one.", "If the real crystal has a gap, even HSE06 may leave it too narrow or closed, since the structure was relaxed without one, which can move the bonds that set it.", "The undoped crystal's own electrons and holes change the coefficient by 10 μV/K or more up to 10¹⁹ per cm³ at 300 K, up to 10²⁰ at 600 K and up to 10²⁰ at 900 K, and the second set's often at heavier doping and lower temperature too. Those values hang on the overlap, and on giving electrons and holes the same relaxation time.", "The undoped values hang on the overlap, and the coefficient above all on the assumption that electrons and holes have the same relaxation time. At 300, 600 and 900 K the two sets disagree even in its sign, so the bands alone don't settle it.", "The highest power factor is sought among the dopings of 10¹⁷ to 10²¹ per cm³ that give the coefficient the carriers' own sign, and leave the Fermi level within 0.5 eV of the overlap. At 300 K its coefficient is under 100 μV/K in size, so the carriers' own conduction of heat would leave a poor thermoelectric.", "The remaining notes are on the crystal's structure and ground state.", "The ground state's bands, in r²SCAN+rVV10, touch or overlap only slightly, and that functional can close a real gap."]}, "run_times": {"this_property": ["r²SCAN single point, 3 runs (4 atoms): from 8 s (392 k-points) to 12 s (2,048 k-points) on 4 vCPUs (Intel Xeon), summing to 31 s.", "r²SCAN single point with band energies, 2 runs (4 atoms, 500 k-points): 7 s (bands at 8 k-points) and 11 s (bands at 213 k-points) on 4 vCPUs (Intel Xeon).", "r²SCAN single point with band energies (4 atoms, 500 k-points, bands at 663 k-points): 12 s on 16 vCPUs (Intel Xeon).", "r²SCAN+SOC single point with band energies, 6 runs (4 atoms, 500 k-points): from 6 s (bands at 48 k-points) to 21 s (bands at 177 k-points) on 16 vCPUs (Intel Xeon), summing to 71 s.", "Gaussian-process model of a hybrid's correction to the bands, 3 runs: 1 s each on 4 vCPUs (AMD EPYC), summing to 3 s.", "HSE06+SOC single point with band energies, 2 runs (4 atoms, 64 k-points, light settings): 39 s (bands at 25 k-points) and 2.0 min (bands at 20 k-points) on 16 vCPUs (Intel Xeon).", "BoltzTraP2, band interpolation and Boltzmann transport (4 atoms, 2 bands, 437 irreducible k-points): 16 s on 4 vCPUs (AMD EPYC).", "BoltzTraP2, band interpolation and search for valleys (4 atoms, 2 bands, 437 irreducible k-points): 15 s on 4 vCPUs (AMD EPYC).", "Together these used 70 vCPU-minutes."]}}